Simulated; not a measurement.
{"formula": "C18H24MgN2O10", "space_group": "P-1", "property": "Bader charges", "method": {"name": "r²SCAN+rVV10, with Bader's analysis of the density", "program": "our DFT code", "known_error": "In our tests on over 100 crystals, our DFT code's and VASP's mean charges of an element differed by 0.01 e in the median, and by about 0.3 e at most, in perchlorates, where our DFT code's match a calculation with all the electrons."}, "notes": ["Sites are numbered by element in the order of the structure's list, and are given only where an element's atoms differ by 0.05 e or more.", "A Bader charge is not an oxidation state: in a salt it's usually smaller, and in an alloy it also counts how the atoms share the space.", "Our own script averages the atoms' charges, and gives any maximum of the density on a bond between two like atoms of a non-metal or metalloid to those atoms.", "The remaining notes are on the crystal's structure and ground state.", "In a crystal of molecules, the gap in r²SCAN+rVV10 was typically 35 to 45% narrower than by G₀W₀ in our tests."], "values": {"mean_charges_e": {"N": -1.36, "H": 0.3, "Mg": 1.77, "C": 0.38, "O": -1.3}, "charges_of_unlike_sites_e": {"H1": 0.52, "H2": 0.63, "H3": 0.07, "H4": 0.61, "H5": 0.06, "H6": 0.65, "H7": 0.08, "H8": 0.06, "H9": 0.07, "H10": 0.07, "H11": 0.64, "H12": 0.09, "C1": 1.49, "C2": -0.05, "C3": -0.02, "C4": -0.03, "C5": 0.38, "C6": -0.03, "C7": 1.71, "C8": -0.02, "C9": -0.02, "O1": -1.27, "O2": -1.32, "O3": -1.32, "O4": -1.3, "O5": -1.28}, "mean_basin_volumes_Å3": {"N": 13.8, "H": 4.5, "Mg": 4.6, "C": 9.5, "O": 17.0}}, "structure": {"cell": {"a": 6.604, "b": 8.958, "c": 9.526, "alpha": 112.99, "beta": 100.09, "gamma": 94.81}, "sites": [["N", "2i", 0.126, 0.6858, 0.2457], ["H", "2i", 0.0774, 0.7584, 0.1898], ["H", "2i", 0.0827, 0.7501, 0.7746], ["H", "2i", 0.076, 0.121, 0.4675], ["H", "2i", 0.2174, 0.2962, 0.1447], ["H", "2i", 0.2439, 0.3827, 0.9197], ["H", "2i", 0.2569, 0.9009, 0.8079], ["H", "2i", 0.2371, 0.0087, 0.6535], ["H", "2i", 0.2582, 0.5984, 0.9677], ["H", "2i", 0.2941, 0.3195, 0.4128], ["H", "2i", 0.3276, 0.4688, 0.7964], ["H", "2i", 0.3575, 0.1558, 0.1094], ["H", "2i", 0.3327, 0.5897, 0.4551], ["Mg", "1a", 0, 0, 0], ["C", "2i", 0.0024, 0.4527, 0.7818], ["C", "2i", 0.2206, 0.4751, 0.8733], ["C", "2i", 0.2389, 0.1611, 0.5272], ["C", "2i", 0.329, 0.0989, 0.6307], ["C", "2i", 0.3379, 0.7343, 0.3214], ["C", "2i", 0.362, 0.2734, 0.4968], ["C", "2i", 0.3738, 0.9366, 0.193], ["C", "2i", 0.4286, 0.6742, 0.4285], ["C", "2i", 0.4605, 0.8526, 0.2929], ["O", "2i", 0.0542, 0.4418, 0.2639], ["O", "2i", 0.1091, 0.869, 0.8049], ["O", "2i", 0.1805, 0.8989, 0.1279], ["O", "2i", 0.2405, 0.1974, 0.0622], ["O", "2i", 0.4936, 0.0447, 0.1795]], "relaxed_in": "r²SCAN+rVV10", "starting_structure": "a measured one from the Crystallography Open Database"}, "ground_state": {"method": "r²SCAN+rVV10", "program": "our DFT code", "energy_above_hull_meV_per_atom": 116, "magnetic_order": "none"}, "notes_on_the_results": {"notes": ["The basins leave out 4% of the cell, where the density is under 0.001 electrons per bohr³.", "The remaining notes are on the crystal's structure and ground state.", "Its volume ends 6% smaller than in the measured structure from which it began. The calculation leaves out thermal and zero-point expansion."]}, "run_times": {"this_property": ["Our DFT code, r²SCAN+rVV10 single point with Bader charges (55 atoms, 96 k-points): 31 s on 16 vCPUs (AMD EPYC)."]}}